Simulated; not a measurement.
{"formula": "MgTiRhAl", "space_group": "F-43m", "property": "Bader charges", "method": {"name": "r²SCAN, with Bader's analysis of the density", "program": "our DFT code", "known_error": "In our tests on over 100 crystals, our DFT code's and VASP's mean charges of an element differed by 0.01 e in the median, and by about 0.3 e at most, in perchlorates, where our DFT code's match a calculation with all the electrons."}, "notes": ["A Bader charge is not an oxidation state: in a salt it's usually smaller, and in an alloy it also counts how the atoms share the space.", "Our own script averages the atoms' charges, and gives any maximum of the density on a bond between two like atoms of a non-metal or metalloid to those atoms.", "The remaining notes are on the crystal's structure and ground state.", "In an intermetallic compound, boride, carbide or silicide of a transition metal, the gap in r²SCAN can be too wide as well as too narrow."], "values": {"mean_charges_e": {"Mg": 1.54, "Ti": 1.17, "Rh": -3.38, "Al": 0.67}, "mean_basin_volumes_Å3": {"Mg": 5.4, "Ti": 11.4, "Rh": 30.9, "Al": 12.7}}, "structure": {"cell": {"a": 6.227}, "sites": [["Mg", "4a", 0, 0, 0], ["Ti", "4c", 0.25, 0.25, 0.25], ["Rh", "4b", 0.5, 0.5, 0.5], ["Al", "4d", 0.75, 0.75, 0.75]], "relaxed_in": "r²SCAN", "starting_structure": "a calculated one from the Open Quantum Materials Database"}, "ground_state": {"method": "r²SCAN", "program": "our DFT code", "energy_above_hull_meV_per_atom": 66, "magnetic_order": "none"}, "run_times": {"this_property": ["Our DFT code, r²SCAN single point with Bader charges (4 atoms, 9×9×9 k-mesh): 7 s on 4 vCPUs (AMD EPYC)."]}}